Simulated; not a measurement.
{"formula": "V7Cr", "space_group": "I4/mmm", "property": "magnetic ground state among collinear orders", "method": {"name": "r²SCAN", "program": "dft", "known_error": "On metals of V to Ni other than oxides and halides in our tests, it told rightly whether a magnet has a net moment or is an antiferromagnet in 82 of 96, made strong magnets' net moments 14% too large on average, and gave moments to 13 of 22 that have no magnetic order. Its competing phases and elements may have used any of our builds. Put on one zero, their energies agreed within 0.13 meV per atom in nine of ten, but about one magnetic run in fifty ended in another state."}, "notes": ["The moments are spins alone, and a site's is that within a sphere whose radius is about 0.4 of its atom's shortest bond.", "A label such as V2 counts that element's sites, in the structure's order.", "r²SCAN puts the magnetic metals Cr, Fe and Co too low in energy beside many of their compounds, so one that has been made can seem unstable, most of all where that element is among its competing phases.", "Plain r²SCAN's moments in the antiferromagnetic metals that we tested were about right where the measured ones are large, but 1 to 2 μB too high where those are about 2 μB or less. Plain r²SCAN also gives moments, small or large, to many metals that have no magnetic order."], "caution": "Some of these results are doubtful; see the notes after them.", "values": {"magnetic_order": "antiferromagnetic", "kind_of_order_is_decided_in_this_method": false, "net_moment_μB_per_formula_unit": 0.0, "site_moments_μB": {"V2": [0.53, -0.53], "V3": [0.05, -0.05]}, "list_of_orders": [{"order": "spins opposed in all of the V1–V2 pairs at 2.95 Å, none of the Cr–V1 pairs at 2.96 Å, all of the V2–V2 pairs at 2.96 Å and none of the Cr–V2 pairs at 2.99 Å (0.2 μB on Cr)", "energy_meV_per_magnetic_atom": -4.6}, {"order": "the ground state's order (spins opposed in all of the V2–V2 pairs at 2.96 Å)", "energy_meV_per_magnetic_atom": -3.3}, {"order": "spins opposed in all of the Cr–V3 pairs at 2.54 Å and all of the Cr–V1 pairs at 2.96 Å (0.4 μB on Cr)", "energy_meV_per_magnetic_atom": -1.2}, {"order": "no moments", "energy_meV_per_magnetic_atom": 0}]}, "structure": {"cell": {"a": 4.186, "c": 11.874}, "sites": [["V", "2a", 0, 0, 0], ["V", "4e", 0, 0, 0.2489], ["V", "8g", 0, 0.5, 0.1218], ["Cr", "2b", 0, 0, 0.5]], "relaxed_in": "r²SCAN", "starting_structure": "a calculated one from the Alexandria database"}, "ground_state": {"method": "r²SCAN", "program": "dft", "energy_above_hull_meV_per_atom": 17}, "notes_on_the_results": {"notes": ["By their coarse meshes of k-points, the list's energies can be several meV off.", "In a separate calculation of its elastic constants at 0 K, a strain lowered the structure's energy, so it came out mechanically unstable. These values are for it undistorted.", "The magnetic order is undecided, since the lowest states are too close to rank with confidence. One of them has a net moment of 1.1 μB per formula unit, and the values are for another. Spins are opposed in all of the V2–V2 pairs at 2.96 Å and in none at 4.19 Å. The spins form alternating (101) layers, 2.0 Å apart. DFT often gives a metal weak moments that the real one lacks, so this one's may not be real.", "This is the lowest state found from 65 collinear starts. The list's distances and energies, per magnetic atom, are from rougher runs with fewer k-points, on the structure relaxed from parallel spins. With the two compared states relaxed and with the full k-points, this state lies 0.7 meV per magnetic atom below the state without moments. The order that is lowest in the list has no final run to set against this one, so the pattern of the opposed spins is in doubt. The list leaves out further states, from −1.1 up. The atoms that count as magnetic here are 2/7 of the V."]}}